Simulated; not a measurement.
{"formula": "CaMnSb2", "space_group": "P4/nmm", "property": "plasma frequency and Fermi velocity", "method": {"name": "r²SCAN+rVV10", "program": "The DFT code and BoltzTraP2 26.3.1", "known_error": "In our tests on 28 metals, its plasma frequencies missed the measured ones by 13% in the median and were mostly too high, most of all in the magnets Fe and FeSn, at 1.7 and 2.6 times the measured."}, "notes": ["These are the figures of the magnetic order that is given, and can change much with that order.", "The remaining notes are on the crystal's structure and ground state.", "r²SCAN+rVV10 can give a metal moments that are too large, or that the real one lacks, and can choose the wrong order."], "caution": "Some of these results are doubtful; see the notes after them.", "values": {"plasma_frequency_eV": null, "rms_fermi_velocity_1e5_m_per_s": null, "resistivity_times_mean_free_path_1e-16_ohm_m2": null}, "structure": {"origin_choice": 2, "cell": {"a": 4.317, "c": 10.989}, "sites": [["Ca", "2c", 0.25, 0.25, 0.2741], ["Mn", "2a", 0.75, 0.25, 0], ["Sb", "2b", 0.75, 0.25, 0.5], ["Sb", "2c", 0.25, 0.25, 0.8457]], "relaxed_in": "r²SCAN+rVV10", "starting_structure": "a calculated one from the Materials Project"}, "ground_state": {"method": "r²SCAN+rVV10", "program": "dft", "energy_above_hull_meV_per_atom": 0, "magnetic_order": "antiferromagnetic"}, "notes_on_the_results": {"notes": ["BoltzTraP2 interpolated the bands from 1632 irreducible k-points. The sums over the Fermi surface are at 300 K, without spin–orbit coupling. The plasma frequency is Drude's, unscreened. All electrons are taken to have one mean free path λ, which isn't calculated. Correlations that make electrons heavier are left out. The figures below failed a check, so they are only a guide, and aren't given as values.", "The plasma frequency is 3.45 eV in the ab plane and 0.31 along c, with a root mean square of 2.83. The root-mean-square velocity is 6.39 × 10⁵ m/s.", "The resistivity times λ is 42.1 × 10⁻¹⁶ Ω m² in the ab plane and 492 along c, with a harmonic mean of 60.5.", "These figures aren't settled: between the two densest k-meshes that were used, the lowest, the middle and the highest plasma frequency differ by 0.01, 0.44 and 0.44 eV, and their root mean square by 13%.", "These figures fail our check of the slopes at some points, where the interpolated ones are about 18% too shallow."]}, "run_times": {"this_property": ["r²SCAN+rVV10 single point with band energies, 10 runs (8 atoms, 432 k-points, spin-polarised): from 38 s (bands at 320 k-points) to 2.7 min (bands at 816 k-points) on 16 vCPUs, summing to 12 min.", "BoltzTraP2, band interpolation and Boltzmann transport, 5 runs (8 atoms, 8 bands): from 3 s (50 irreducible k-points) to 28 s (1,632 irreducible k-points) on 4 vCPUs (AMD EPYC), summing to 63 s.", "Together these used 3.3 vCPU-hours."]}}